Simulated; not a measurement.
{"formula": "ErCoO3", "space_group": "Pnma", "property": "band gap", "method": {"name": "HSE06, without phonons or spin–orbit coupling", "program": "our DFT code", "known_error": "In our tests on eight compounds of Cr, Fe, Co or Ni without moments, HSE06's gap was always wider than the measured one, by 0.5 to 2.3 eV, about as much as it lay above plain r²SCAN's."}, "notes": ["If this gap lies between the filled and the empty d levels of Co, HSE06 may overstate it, since in pyrite it sets such levels over 1 eV farther apart than GW does (Zhang and Jiang, 2021, Front. Chem. 9, 747972).", "HSE06's band edges were sought on its k-mesh, at points where the ground state's bands lie at or near their edges, and where its own levels pointed to a narrower gap. So a place that symmetry doesn't fix is usually taken from those bands, and is only rough.", "Real 4f levels can lie within the gap, and absorb light below it.", "Coordinates of k are in the reciprocal axes of the conventional cell.", "The remaining notes are on the crystal's structure and ground state.", "Er is calculated as trivalent, with its 4f electrons held in the core, so their moment and levels are left out. Its PAW file is pslibrary's, regenerated with an added f projector that was set by agreement with VASP."], "caution": "The crystal's structure or ground state is in some doubt; see the notes after the results.", "structure": {"cell": {"a": 5.401, "b": 7.308, "c": 5.083}, "sites": [["Er", "4c", 0.0734, 0.25, 0.5205], ["Co", "4a", 0, 0, 0], ["O", "4c", 0.4703, 0.25, 0.3968], ["O", "8d", 0.1981, 0.5515, 0.3081]], "relaxed_in": "r²SCAN+U (U = 2.3 eV on Co)", "starting_structure": "a measured one from the Crystallography Open Database"}, "values": {"band_gap_eV": 3.21, "gap_type": "indirect", "valence_top_at": "near k = (0, 0.25, 0.23)", "conduction_bottom_at": "Γ", "least_direct_gap_eV": 3.24, "least_direct_gap_at": "near k = (0, 0.21, 0)"}, "ground_state": {"method": "r²SCAN+U", "program": "our DFT code", "energy_above_hull_meV_per_atom": 0, "band_gap_eV": 1.95, "magnetic_order_without_4f_moments": "none"}, "notes_on_the_results": {"notes": ["The remaining notes are on the crystal's structure and ground state.", "Learned potentials relaxed some other structures of this formula and put them higher, and DFT didn't calculate them, so one may still be lower."]}, "run_times": {"this_property": ["Our DFT code, HSE06 single point with band energies (20 atoms, 54 k-points, bands at 9 k-points): 5.0 min on 16 vCPUs (AMD EPYC)."]}}